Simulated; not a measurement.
{"formula": "K4Pr3NpS8", "space_group": "R-3m", "property": "effective masses", "method": {"name": "r²SCAN+rVV10 without spin–orbit coupling or phonons, as the bare bands' conductivity masses, averaged over each edge's carriers at 300 K", "program": "Our DFT code and BoltzTraP2 26.3.1", "known_error": "We have no test on magnets or on f bands, whose masses depend strongly on the functional."}, "notes": ["A carrier's mass is the harmonic mean over directions.", "The distance to the next band is the least at one k-point, among the states within 0.1 eV of the edge.", "A density-of-states mass is that of one band with both spins which would hold as many carriers.", "Real 4f levels, which are left out, can lie within the gap, and then take the place of a band edge.", "Spin–orbit coupling splits a degenerate valence top, and can make the holes' density-of-states mass lighter.", "The moments are held in their order, which a real crystal may have lost at 300 K. Another order, even of nearly the same energy, can halve or double a heavy mass.", "The calculated cell is nearly 4 copies of a smaller one. That folds the bands, so the next band can be the same one, brought from another wavevector.", "In reality an actinide's 5f bands are much changed by spin–orbit coupling and by correlation, which are left out, so the figures for any edge that is made of them are only a rough guide.", "The remaining notes are on the crystal's structure and ground state.", "Pr is calculated as trivalent, with its 4f electrons held in the core, so their moment and levels are left out. Its PAW file is pslibrary's, regenerated with an added f projector that was set by agreement with VASP.", "A partly filled 5f shell has several states in r²SCAN, and a calculation can end in one that is up to 0.1 eV per atom above the lowest, with another gap and another ranking of the magnetic orders.", "The ground state's moments on neptunium are the spins alone, without the orbital moments that spin–orbit coupling brings. The real moments on neptunium, and their order, may be quite different, or they may vanish.", "r²SCAN puts the filled 5f levels of neptunium too high and the empty ones too low, so the real gap may be much wider than r²SCAN's.", "With spin–orbit coupling a gap in r²SCAN+rVV10 is usually too narrow, so it needn't be nearer the real one than the gap without.", "The ground state's values with spin–orbit coupling are our DFT code's without it, plus the changes that VASP finds in r²SCAN, since our DFT code can't add it with our PAW files that hold 4f electrons in the core.", "r²SCAN+rVV10 can choose the wrong magnetic order, or give one to a crystal that really has none."], "caution": "Some of these results are doubtful; see the notes after them.", "values": {"electron_mass_mₑ": 0.59, "electron_masses_by_direction_mₑ": {"in the ab plane": 0.53, "along c": 0.8}, "electron_density_of_states_mass_mₑ": 0.45, "effective_density_of_conduction_states_at_300_K_per_cm3": 7.5e+18, "distance_to_the_next_conduction_band_of_its_spin_eV": 0.03, "distance_to_the_conduction_bottom_of_the_other_spin_eV": 0.14, "hole_mass_mₑ": 2.3, "hole_masses_by_direction_mₑ": {"in the ab plane": 1.6, "along c": 36}, "hole_density_of_states_mass_mₑ": 2.9, "effective_density_of_valence_states_at_300_K_per_cm3": 1.2e+20, "distance_to_the_next_valence_band_of_its_spin_eV": 0.0, "distance_to_the_valence_top_of_the_other_spin_eV": 1.68}, "structure": {"cell": {"a": 8.386, "c": 21.843}, "sites": [["K", "3a", 0, 0, 0], ["K", "9e", 0.5, 0, 0], ["Pr", "9d", 0.5, 0, 0.5], ["Np", "3b", 0, 0, 0.5], ["S", "6c", 0, 0, 0.2378], ["S", "18h", 0.1648, 0.8352, 0.5702]], "relaxed_in": "r²SCAN+rVV10", "starting_structure": "a calculated one from the Alexandria database"}, "ground_state": {"method": "r²SCAN+rVV10", "program": "our DFT code", "energy_above_hull_meV_per_atom": 0, "magnetic_order_without_4f_moments": "ferromagnetic", "kind_of_order_is_decided_in_this_method": false}, "notes_on_the_results": {"notes": ["Two bands of one spin meet at the valence top, to within 5 meV.", "The gap of these bands, 0.90 eV, is well under HSE06's, 1.82, so their edges may be other states than the real ones, or have other shapes.", "The remaining notes are on the crystal's structure and ground state.", "The magnetic order is undecided, since the lowest states are too close to rank with confidence.", "The gap depends on the order: in r²SCAN+rVV10 and on the same k-points, another state, with opposed spins and no net moment, has a gap that is 0.08 eV wider.", "The ground state's band edges weren't searched for again with spin–orbit coupling, so its gap with that may be too wide."]}, "run_times": {"this_property": ["Our DFT code, r²SCAN+rVV10 single point with band energies, 6 runs (16 atoms, 98 k-points, spin-polarised): from 36 s (bands at 121 k-points) to 2.5 min (bands at 242 k-points) on 16 vCPUs, summing to 8.1 min.", "BoltzTraP2, band interpolation and Boltzmann transport (16 atoms, 10 bands, 429 irreducible k-points): 8 s on 4 vCPUs (AMD EPYC).", "Together these used 2.2 vCPU-hours."]}}